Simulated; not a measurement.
{"formula": "Pt12In3Bi", "space_group": "P4/mmm", "property": "orbital make-up of the electronic states", "method": {"name": "r²SCAN, with Löwdin's projections of the states", "program": "our DFT code", "known_error": "In our tests on 61 crystals, our DFT code and VASP agreed within 0.05 eV on a centre and 1 point on a share nine times in ten, but another choice of orbitals often changes a share by 10 to 60% of itself, and typically moves a centre by 0.1 eV, or by 0.3 for an early metal's d and 0.7 for a metal's p."}, "notes": ["Our DFT code projects the states on free atoms' orbitals, made orthogonal by Löwdin's method, and our own script averages over energy, so counts and shares are approximate.", "A shell's centre is the mean energy of the middle 80% of its filled states, over all its element's atoms, and its marks are the means around their 10% and 90% points. Its count includes its share of the bonds, so a formally empty shell has one too.", "Energies are from the Fermi level, and states are counted down to −12 eV, or −17 for In 5s, In 5p, Bi 6s and Bi 6p. A shell may have gaps between its marks, so its centre is a mean and needn't be a level. Weight in a distant band can pull a mark far out, and the centre too.", "Densities of states are of both spins, and are converged to about 5%, except beside narrow peaks and in dips. Those at the Fermi level are averaged over about 0.1 eV, so beside a steep edge they take in its tail.", "The rest of the states lies in shells that aren't named, such as most elements' outer s, or in no orbital, as between the atoms. Most metals' empty p shells aren't projected on, so their neighbours' counts and shares take in part of that weight.", "These states are calculated without spin–orbit coupling, which would split Bi 6p, In 5p and Pt 5d."], "values": {"filled_shells": {"Pt 5d": {"electrons_per_atom": 9.0, "centre_eV": -3.16, "lower_mark_eV": -5.5, "upper_mark_eV": -1.0}, "In 5s": {"electrons_per_atom": 1.2, "centre_eV": -6.37, "lower_mark_eV": -9.1, "upper_mark_eV": -0.6}, "In 5p": {"electrons_per_atom": 2.0, "centre_eV": -4.77, "lower_mark_eV": -7.6, "upper_mark_eV": -1.8}, "Bi 6s": {"electrons_per_atom": 1.8, "centre_eV": -11.36, "lower_mark_eV": -13.2, "upper_mark_eV": -2.1}, "Bi 6p": {"electrons_per_atom": 2.8, "centre_eV": -5.53, "lower_mark_eV": -7.6, "upper_mark_eV": -2.2}}, "states_at_the_fermi_level_per_eV_per_atom": 0.53, "mean_states_per_eV_per_atom_in_ranges_from_the_fermi_level": {"−1.5 to 0 eV": 0.85, "−0.3 to 0 eV": 0.7, "0 to 0.3 eV": 0.43, "0 to 1.5 eV": 0.37}, "shares_at_the_fermi_level_percent": {"Pt 5d": 89, "In 5s": 4, "In 5p": 2, "Bi 6p": 1, "the rest": 4}, "states_at_the_fermi_level_per_eV_per_atom_of_its_element": {"Pt 5d": 0.63, "In 5s": 0.11, "In 5p": 0.054, "Bi 6s": 0.004, "Bi 6p": 0.061}}, "structure": {"cell": {"a": 4.037, "c": 16.201}, "sites": [["Pt", "1a", 0, 0, 0], ["Pt", "1b", 0, 0, 0.5], ["Pt", "2g", 0, 0, 0.2467], ["Pt", "4i", 0, 0.5, 0.1227], ["Pt", "4i", 0, 0.5, 0.3682], ["In", "1c", 0.5, 0.5, 0], ["In", "2h", 0.5, 0.5, 0.2435], ["Bi", "1d", 0.5, 0.5, 0.5]], "relaxed_in": "r²SCAN", "starting_structure": "a calculated one from the Alexandria database"}, "ground_state": {"method": "r²SCAN", "program": "our DFT code", "energy_above_hull_meV_per_atom": 15, "magnetic_order": "none"}, "notes_on_the_results": {"notes": ["Within 1.5 eV of the Fermi level the density of states, per eV and atom and averaged over about 0.1 eV, is highest (1.62) at the lower end of that range. Within 1.5 eV of the Fermi level it is lowest (0.18) at +0.55 eV."]}, "run_times": {"this_property": ["Our DFT code, r²SCAN single point with density of states (16 atoms, 243 k-points, 1,024-point k-mesh for the density of states): 37 s on 16 vCPUs (AMD EPYC)."]}}